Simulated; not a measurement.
{"formula": "CeMg", "space_group": "P4/mmm", "property": "surface energy and work function", "of": {"face": "(2 1 1)", "termination": "CeMg, with CeMg at 1.58 Å beneath it as cut"}, "method": {"name": "r²SCAN on a slab", "program": "dft", "known_error": "In our r²SCAN tests on four faces of Fe and Ni, work functions were 0.25 to 1.0 eV too low, and Fe's mean surface energy matched measurement; other magnets' are untested."}, "notes": ["The slab was started in the crystal's magnetic order, and no other was tried at the face.", "Its f electrons can settle in other orbitals than the crystal's, which isn't checked directly. In our tests that moved a metal's surface energy by about 0.1 J/m², and made an oxide's far too high.", "The surface stress is rough: in our test on one face of a metal, it went from 0.8 to 1.9 N/m with the mesh and the thickness.", "The moments are sizes, for each element's outermost atoms, however deep those lie. Each is within a sphere whose radius is about 0.4 of its atom's shortest bond, so a change in that bond at the face changes the value by that alone.", "The cut breaks 21.0 Ce–Mg (3.39 Å) and 7.9 Ce–Ce (3.83 Å) bonds per nm², for the two new faces together.", "The slab is bare and stoichiometric. A learned potential (PET-OMat) chose its cut and starting positions, from which r²SCAN relaxed it. A reconstruction may have been missed, and no other thickness was tried.", "The remaining notes are on the crystal's structure and ground state.", "r²SCAN leaves the 4f electron of trivalent Ce at the Fermi level, which can make an insulator a metal. A partly filled 4f shell has several states in r²SCAN, and a calculation can end in one that is up to 0.1 eV per atom above the lowest.", "r²SCAN can give a metal moments that are too large, or that the real one lacks, and can choose the wrong order."], "caution": "Some of these results are doubtful; see the notes after them.", "structure": {"cell": {"a": 3.826, "c": 4.101}, "sites": [["Ce", "1a", 0, 0, 0], ["Mg", "1d", 0.5, 0.5, 0.5]], "relaxed_in": "r²SCAN", "starting_structure": "a calculated one from the Materials Project", "slab": {"atoms": 28, "thickness_A": 11.1, "surface_cell": {"a": 9.05, "b": 8.56, "gamma": 100.9}}}, "values": {"surface_energy_J_per_m2": 0.94, "work_function_eV": 3.0, "tensile_surface_stress_averaged_over_directions_N_per_m": 0.3, "outer_atoms_move_out_from_slab_middle_A": {"Mg": -0.11, "Ce": -0.14}, "moment_within_spheres_of_topmost_atoms_μB": {"Ce": 1.34}, "their_moment_within_spheres_in_the_crystal_μB": {"Ce": 1.22}}, "ground_state": {"method": "r²SCAN", "program": "dft", "energy_above_hull_meV_per_atom": 44, "magnetic_order": "antiferromagnetic"}, "notes_on_the_results": {"notes": ["Those differ slightly, which adds to the error of any difference between the runs, and can by itself fail a check.", "The remaining notes are on the crystal's structure and ground state.", "The crystal's relaxation began in space group Pm-3m with 2 atoms in the primitive cell, and didn't keep that symmetry.", "Another structure of this formula, one from the Materials Project in space group C2/m, lies 7 meV per atom below the crystal."]}, "run_times": {"this_property": ["The learned potential PET-OMat, first guess at the structure, which DFT may not use (4 atoms): 8 s on 4 vCPUs (AMD EPYC).", "The learned potential PET-OMat, screening and relaxations of candidate slabs, 3 runs (at most 96 atoms): from 34 s (1 face) to 3.8 min (12 faces) on 16 vCPUs (AMD EPYC), summing to 5.0 min.", "r²SCAN relaxation in a fixed cell (28 atoms, 20 k-points, spin-polarised, cell with vacuum, 21 steps): 16 min on 16 vCPUs (Intel Xeon).", "r²SCAN single point (28 atoms, 42 k-points, spin-polarised, cell with vacuum): 3.5 min on 16 vCPUs (AMD EPYC).", "r²SCAN single point (4 atoms, 1,764 k-points, spin-polarised): 3.7 min on 4 vCPUs (Intel Xeon).", "r²SCAN relaxation in a fixed cell, with its SCF unconverged, 2 runs (50 k-points, spin-polarised, cell with vacuum): 17 min (16 atoms) and 22 min (12 atoms, 4 steps) on 16 vCPUs (Intel Xeon).", "r²SCAN relaxation in a fixed cell, 2 runs (50 k-points, spin-polarised, cell with vacuum): 1.8 h (12 atoms, 9 steps) and 3.8 h (16 atoms, 8 steps) on 16 vCPUs (Intel Xeon).", "r²SCAN single point, 3 runs (spin-polarised): from 62 s (8 atoms, 960 k-points) to 44 min (16 atoms, 120 k-points, cell with vacuum) on 16 vCPUs, summing to 87 min.", "r²SCAN single point (4 atoms, 1,785 k-points, spin-polarised): 93 s on 4 vCPUs (Intel Xeon).", "Together these used 131 vCPU-hours.", "These runs were for 3 cuts of its faces together."]}}